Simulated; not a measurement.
{"formula": "SrPtBr6", "space_group": "C2/c", "property": "effective masses", "method": {"name": "r²SCAN+rVV10 without spin–orbit coupling or phonons, as the bare bands' conductivity masses, averaged over each edge's carriers at 300 K", "program": "The DFT code and BoltzTraP2 26.3.1", "known_error": "We have no test on bands as narrow as its holes', whose masses depend strongly on the functional, and whose real carriers often hop as small polarons, while in our tests the electrons' masses of 12 semiconductors were 8% off HSE06's."}, "notes": ["A carrier's mass is the harmonic mean over directions.", "The distance to the next band is the least at one k-point, among the states within 0.1 eV of the edge.", "Spin–orbit coupling on its heavy atoms can change the masses markedly.", "Coordinates of k are in the reciprocal axes of the conventional cell.", "The remaining notes are on the crystal's structure and ground state.", "In our tests on compounds of Rh, Ir, Pd, Pt or Au with oxygen or a halogen, the gap in r²SCAN+rVV10 was typically 30 to 50% narrower than HSE06's, which may itself be too wide."], "caution": "The crystal's structure or ground state is in some doubt; see the notes after the results.", "structure": {"cell": {"a": 9.888, "b": 8.863, "c": 10.704, "beta": 87.5}, "sites": [["Sr", "4e", 0, 0.0352, 0.25], ["Pt", "4c", 0.25, 0.25, 0], ["Br", "8f", 0.0168, 0.3182, 0.0751], ["Br", "8f", 0.1867, 0.2772, 0.7792], ["Br", "8f", 0.1855, 0.0203, 0.4985]], "relaxed_in": "r²SCAN+rVV10", "starting_structure": "a calculated one from the Alexandria database"}, "values": {"electron_mass_mₑ": 1.5, "electron_masses_by_direction_mₑ": {"along b": 0.92, "along c": 1.1, "normal to the bc plane": 16}, "electron_density_of_states_mass_mₑ": 2.2, "effective_density_of_conduction_states_at_300_K_per_cm3": 8.4e+19, "conduction_bottom_at": "zone-boundary point k = (1, 0, 0)", "distance_to_the_next_conduction_band_eV": 0.13, "hole_mass_mₑ": 3.6, "hole_masses_by_direction_mₑ": {"at 18° from [10−1]": 2.1, "along b": 4.2, "at 13° from [101]": 7.6}, "hole_density_of_states_mass_mₑ": 7.3, "effective_density_of_valence_states_at_300_K_per_cm3": 5e+20, "valence_top_at": "near k = (0.37, 0.03, 0.32)", "distance_to_the_next_valence_band_eV": 0.03}, "ground_state": {"method": "r²SCAN+rVV10", "program": "dft", "energy_above_hull_meV_per_atom": 0, "magnetic_order": "none"}, "notes_on_the_results": {"notes": ["The remaining notes are on the crystal's structure and ground state.", "The crystal's relaxation moved far from the starting structure."]}, "run_times": {"this_property": ["r²SCAN+rVV10 single point with band energies, 6 runs (16 atoms, 24 k-points): from 8 s (bands at 42 k-points) to 88 s (bands at 273 k-points) on 16 vCPUs (Intel Xeon), summing to 3.3 min.", "r²SCAN+rVV10 single point with band energies (16 atoms, 24 k-points, bands at 1 k-point): 12 s on 4 vCPUs (Intel Xeon).", "BoltzTraP2, band interpolation and Boltzmann transport (16 atoms, 13 bands, 560 irreducible k-points): 25 s on 4 vCPUs (AMD EPYC).", "Together these used 55 vCPU-minutes."]}}